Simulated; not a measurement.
{"material": "amorphous SiO₂/largely crystalline HfO₂ with an oxide layer of 75% Tc and 25% Be", "family": "dipole layers between amorphous silica and largely crystalline hafnia", "design": {"dopant": "Be", "codopant": "Tc", "share": 75}, "added_cations_1e14_per_cm2": {"Be": 1.81, "Tc": 5.44}, "method": "Learned potentials made this structure. NEP89 quenched the two films, and PET-MAD relaxed them, and then, with every mass set to 25 u, melted the middle of the stack at 5000 K, held it at 3200 K for 4.5 ps, cooled it to 1400 K in 9 ps and then to 100 K, and relaxed it. r²SCAN at 500 eV (PAW, Γ point, dipole correction) then relaxed it for up to 12 steps, towards 0.12 eV/Å. Atoms tagged 0 stayed where the potentials put them, and those tagged 2 moved as one body. The undoped stacks' and crystalline oxides' values were calculated beforehand in the DFT code, with the same PAW files. A threshold shift is the vacuum step of a blank, which is the same stack with a layer of HfO₂, less this stack's. In trials with Tc alone, no chain of bonds joined the silica to the hafnia in 8 of 11 cells. The shift of such a cell is that of two separate faces with the oxide between them, and not of a bonded gate stack.", "check_against_measurements": "This method missed its check: for six elements, differences between mean shifts were 0.32 V off, where 0.25 was allowed and predicting no change gives 0.44. That supports a large change's direction, and not its size. The other quantities are unchecked. No measured shift was compared for Be. No measured shift was compared for Tc.", "limits": "There is no silicon channel, gate metal or fixed charge, and the layer was put at the interface by hand. The potentials have no explicit long-range electrostatics. PET-MAD's energies favour large dipoles more than r²SCAN's do, so it probably exaggerates differences between layers. The slab's free faces can set its gap. The melt's height is fixed by an assumed volume for each oxide, which the added thickness mostly repeats.", "note": "This is one small glass. Its step scatters from glass to glass by 0.6 to 1.2 V, depending on the layer, so only the mean of many is a prediction. A state's shares are as the DFT code divides it among the atoms, and another division would give other shares.", "zero_of_the_shifts": "The blank only adds HfO₂ to HfO₂, which should shift nothing, yet its vacuum step lies 0.26 ± 0.05 V from that of the stack with no layer, for an unknown cause. So the zero of these shifts is unsure by about that much, and those from the blank were mostly more negative than the measured ones.", "r2SCAN": {"vacuum_step_hafnia_less_silica_eV": -0.15, "slab_gap_eV": 0.933, "highest_filled_state_shares": {"O": 0.94, "Si": 0.0, "Hf": 0.03, "Be": 0.0, "Tc": 0.03}, "lowest_empty_state_shares": {"O": 0.49, "Si": 0.01, "Hf": 0.0, "Be": 0.0, "Tc": 0.5}, "threshold_shift_V": -0.866, "largest_force_left_eV_per_angstrom": 0.119, "dopants": {"Be": {"effective_coordination_number": 3.43, "oxygen_bond_angstrom": 1.585, "share_of_its_oxygens_on_Si": 0.29, "share_of_its_oxygens_on_Hf": 0.29}, "Tc": {"effective_coordination_number": 3.89, "oxygen_bond_angstrom": 1.733, "share_of_its_oxygens_on_Si": 0.08, "share_of_its_oxygens_on_Hf": 0.36}}, "Si_O_Si_bridges": 46, "oxygens_on_one_Si": 4, "O_O_bonds": 0}, "structure_from_the_learned_potentials": {"cell_angstrom": [10.5, 10.5, 31.0], "elements": "O Si O O O Si Si Si Si O O Si O O O O Si O O O O O O Si O Si O O O O O Si O O O O Si O O Si O O Si O Si Si O O O Si Si Si Si O Si Si O Si O O O Si Si O O O O O O O O O O Hf O O O Hf Hf Hf O O O Hf O O O O Hf Hf Hf Hf O Hf Hf O O O O O Hf Hf O O O Hf Hf Hf O O O O O O O Hf O O O O O O O Hf O O Hf Hf Hf O O Hf O O O O Hf O O O O O O Hf Be Tc O O Be O O O O O O O O O O O Tc O Tc O O O O Tc O O O O O Tc Tc", "tags": "1001110111111100000110001101011101111010101110000101000111010000011100012222111221212111111121221122212122212222111211122112121221112211221122121111111111111111111111111111111", "positions_angstrom": [[4.734, 9.938, 11.89], [4.524, 10.298, 5.738], [1.972, 4.996, 6.284], [3.248, 10.432, 9.782], [1.897, 4.782, 10.593], [4.344, 2.725, 12.088], [3.104, 3.962, 6.855], [9.654, 6.604, 12.051], [5.903, 9.233, 11.054], [0.912, 8.494, 10.165], [8.203, 6.391, 12.799], [0.662, 9.063, 11.673], [3.285, 1.505, 11.992], [7.468, 3.536, 10.552], [4.598, 0.019, 7.376], [3.506, 0.895, 5.075], [0.924, 6.164, 6.75], [7.426, 4.479, 6.132], [9.435, 8.549, 8.448], [0.034, 5.306, 12.374], [7.359, 9.783, 11.431], [1.912, 10.171, 6.68], [0.801, 6.593, 8.319], [9.848, 1.529, 6.083], [0.025, 7.871, 12.584], [7.042, 5.328, 13.211], [3.828, 8.836, 5.514], [8.425, 1.621, 11.988], [4.62, 3.964, 6.187], [5.861, 1.963, 18.608], [4.214, 6.109, 10.166], [10.415, 7.552, 9.301], [3.237, 8.404, 8.033], [5.862, 2.176, 12.125], [5.766, 5.318, 12.13], [2.714, 5.684, 12.858], [3.3, 0.0, 11.422], [7.57, 10.186, 7.332], [7.661, 3.841, 13.176], [2.565, 8.672, 6.558], [10.045, 10.212, 11.713], [9.697, 3.078, 6.489], [7.345, 2.79, 11.974], [5.888, 7.71, 11.519], [5.664, 6.312, 10.823], [2.15, 1.126, 5.958], [9.974, 0.565, 7.396], [9.91, 5.659, 6.366], [6.497, 2.114, 6.719], [3.376, 4.73, 9.915], [7.138, 0.727, 6.148], [8.633, 0.245, 11.192], [8.919, 4.444, 6.837], [8.658, 4.427, 8.456], [4.135, 9.626, 8.661], [7.319, 4.541, 9.326], [5.503, 9.224, 9.463], [1.513, 4.718, 12.184], [6.092, 4.233, 8.334], [1.524, 3.336, 12.945], [2.488, 2.455, 6.854], [8.942, 10.105, 8.214], [6.124, 3.7, 6.79], [1.508, 7.546, 6.076], [8.492, 1.073, 5.303], [6.924, 6.009, 9.872], [8.721, 0.408, 9.592], [9.524, 6.751, 10.42], [3.309, 4.565, 8.32], [6.03, 0.002, 5.202], [0.724, 1.404, 5.226], [4.179, 3.56, 10.7], [3.624, 2.713, 24.107], [5.374, 3.83, 24.388], [0.127, 5.24, 23.906], [5.367, 5.201, 25.857], [3.45, 4.103, 20.346], [7.073, 0.021, 21.832], [7.165, 5.29, 21.702], [7.127, 1.247, 25.498], [7.124, 10.49, 23.916], [8.968, 4.127, 22.249], [1.873, 10.451, 25.87], [5.158, 2.929, 20.426], [7.121, 7.964, 24.099], [5.324, 9.334, 22.277], [1.944, 9.313, 22.236], [8.612, 1.955, 18.688], [1.928, 8.061, 20.566], [3.664, 0.171, 21.746], [0.077, 5.445, 21.854], [1.902, 2.752, 20.649], [3.612, 5.241, 23.906], [6.922, 5.815, 18.316], [8.877, 3.829, 24.391], [8.87, 5.204, 25.858], [6.473, 9.554, 17.266], [0.119, 1.739, 20.323], [8.879, 10.451, 25.868], [5.374, 10.452, 25.871], [5.371, 9.082, 24.398], [3.62, 5.511, 21.768], [3.621, 10.489, 23.914], [0.377, 7.878, 16.059], [0.126, 2.714, 24.109], [3.617, 6.492, 25.492], [1.874, 3.831, 24.395], [0.057, 0.241, 21.772], [0.126, 10.492, 23.91], [0.12, 7.966, 24.102], [5.378, 2.394, 25.918], [1.866, 7.644, 25.921], [5.571, 7.225, 18.508], [5.361, 4.066, 22.215], [3.551, 1.612, 20.248], [3.625, 1.244, 25.498], [5.893, 4.631, 19.538], [1.631, 8.139, 18.445], [6.045, 5.558, 14.489], [1.877, 2.394, 25.925], [5.372, 7.642, 25.92], [8.798, 4.583, 18.957], [1.794, 6.607, 22.022], [7.119, 6.494, 25.487], [8.89, 6.656, 22.093], [7.117, 5.24, 23.902], [5.282, 7.96, 20.291], [8.872, 9.082, 24.394], [0.126, 1.243, 25.498], [3.649, 9.3, 20.265], [3.515, 6.825, 20.245], [8.916, 8.049, 20.582], [7.128, 2.715, 24.104], [8.867, 7.644, 25.919], [8.658, 1.273, 21.402], [1.799, 4.054, 22.273], [1.87, 9.082, 24.395], [3.62, 7.965, 24.108], [2.088, 9.672, 12.116], [7.378, 3.248, 20.665], [1.871, 5.202, 25.868], [8.875, 2.394, 25.925], [8.884, 9.374, 22.284], [0.12, 6.496, 25.492], [2.556, 3.145, 14.009], [4.193, 5.814, 13.995], [1.851, 1.29, 22.051], [0.017, 6.575, 20.037], [10.228, 5.253, 19.165], [4.284, 7.461, 13.822], [7.121, 9.158, 20.348], [0.846, 4.938, 17.498], [6.805, 4.126, 16.92], [7.552, 6.934, 16.628], [6.393, 8.651, 14.677], [9.259, 8.259, 18.384], [0.439, 10.352, 17.31], [4.104, 3.581, 17.216], [4.024, 3.505, 13.503], [5.496, 6.567, 21.8], [5.62, 2.855, 17.111], [0.137, 9.269, 20.421], [0.251, 8.692, 17.52], [3.529, 5.545, 15.491], [5.657, 1.836, 15.782], [5.552, 1.314, 21.671], [10.134, 2.689, 16.635], [1.14, 3.321, 16.961], [7.528, 6.588, 20.085], [8.774, 9.404, 15.787], [2.128, 3.048, 15.515], [0.219, 4.082, 20.168], [1.764, 2.518, 18.345], [7.29, 8.639, 16.109], [9.0, 2.852, 20.013]]}, "structure_after_r2SCAN": {"cell_angstrom": [10.5, 10.5, 31.0], "elements": "O Si O O O Si Si Si Si O O Si O O O O Si O O O O O O Si O Si O O O O O Si O O O O Si O O Si O O Si O Si Si O O O Si Si Si Si O Si Si O Si O O O Si Si O O O O O O O O O O Hf O O O Hf Hf Hf O O O Hf O O O O Hf Hf Hf Hf O Hf Hf O O O O O Hf Hf O O O Hf Hf Hf O O O O O O O Hf O O O O O O O Hf O O Hf Hf Hf O O Hf O O O O Hf O O O O O O Hf Be Tc O O Be O O O O O O O O O O O Tc O Tc O O O O Tc O O O O O Tc Tc", "tags": "1001110111111100000110001101011101111010101110000101000111010000011100012222111221212111111121221122212122212222111211122112121221112211221122121111111111111111111111111111111", "positions_angstrom": [[4.724, 9.921, 11.886], [4.524, 10.298, 5.738], [1.972, 4.996, 6.284], [3.252, 10.446, 9.77], [2.025, 4.698, 10.679], [4.472, 2.68, 11.977], [3.104, 3.962, 6.855], [9.739, 6.543, 12.057], [5.897, 9.216, 11.057], [0.943, 8.475, 10.156], [8.291, 6.287, 12.787], [0.696, 9.02, 11.674], [3.329, 1.523, 11.947], [7.507, 3.499, 10.525], [4.598, 0.019, 7.376], [3.506, 0.895, 5.075], [0.924, 6.164, 6.75], [7.426, 4.479, 6.132], [9.435, 8.549, 8.448], [0.148, 5.271, 12.374], [7.35, 9.777, 11.416], [1.912, 10.171, 6.68], [0.801, 6.593, 8.319], [9.848, 1.529, 6.083], [0.104, 7.815, 12.581], [7.13, 5.244, 13.236], [3.828, 8.836, 5.514], [8.522, 1.581, 11.966], [4.62, 3.964, 6.187], [6.784, 1.041, 18.251], [4.27, 6.075, 10.191], [10.422, 7.551, 9.303], [3.237, 8.404, 8.033], [5.957, 2.066, 12.026], [5.829, 5.32, 12.187], [2.852, 5.666, 12.938], [3.304, 0.002, 11.407], [7.57, 10.186, 7.332], [7.726, 3.753, 13.141], [2.565, 8.672, 6.558], [10.038, 10.119, 11.701], [9.697, 3.078, 6.489], [7.426, 2.727, 11.933], [5.89, 7.704, 11.549], [5.706, 6.294, 10.872], [2.15, 1.126, 5.958], [9.974, 0.565, 7.396], [9.91, 5.659, 6.366], [6.497, 2.114, 6.719], [3.45, 4.695, 9.913], [7.138, 0.727, 6.148], [8.652, 0.195, 11.184], [8.919, 4.444, 6.837], [8.658, 4.427, 8.456], [4.135, 9.626, 8.661], [7.323, 4.528, 9.328], [5.49, 9.2, 9.467], [1.64, 4.694, 12.275], [6.092, 4.233, 8.334], [1.616, 3.335, 13.074], [2.488, 2.455, 6.854], [8.942, 10.105, 8.214], [6.124, 3.7, 6.79], [1.508, 7.546, 6.076], [8.492, 1.073, 5.303], [6.956, 5.988, 9.909], [8.724, 0.392, 9.591], [9.567, 6.731, 10.431], [3.309, 4.565, 8.32], [6.03, 0.002, 5.202], [0.724, 1.404, 5.226], [4.33, 3.508, 10.592], [4.698, 1.553, 23.885], [6.448, 2.669, 24.166], [1.201, 4.079, 23.684], [6.441, 4.04, 25.635], [4.506, 3.011, 20.09], [8.161, -1.08, 21.632], [8.178, 4.192, 21.412], [8.201, 0.086, 25.276], [8.198, 9.33, 23.694], [10.122, 2.9, 21.922], [2.947, 9.29, 25.648], [6.201, 1.825, 20.188], [8.195, 6.803, 23.877], [6.382, 8.2, 22.04], [3.018, 8.174, 22.016], [9.602, 0.778, 18.761], [2.979, 6.952, 20.358], [4.723, -0.936, 21.529], [1.162, 4.35, 21.649], [2.964, 1.646, 20.457], [4.686, 4.08, 23.685], [7.842, 4.842, 18.1], [9.952, 2.668, 24.169], [9.945, 4.043, 25.636], [7.623, 8.656, 17.361], [1.153, 0.684, 20.167], [9.953, 9.29, 25.646], [6.448, 9.291, 25.649], [6.446, 7.921, 24.176], [4.687, 4.377, 21.562], [4.695, 9.329, 23.692], [1.422, 6.953, 15.792], [1.2, 1.553, 23.887], [4.692, 5.331, 25.27], [2.948, 2.67, 24.173], [1.115, -0.868, 21.588], [1.2, 9.331, 23.688], [1.194, 6.805, 23.88], [6.452, 1.233, 25.696], [2.94, 6.484, 25.7], [6.504, 6.182, 18.305], [6.376, 2.942, 21.991], [4.595, 0.513, 20.022], [4.699, 0.084, 25.276], [6.996, 3.609, 19.447], [2.706, 7.082, 18.201], [6.142, 5.299, 14.547], [2.951, 1.233, 25.703], [6.446, 6.481, 25.698], [9.829, 3.427, 18.928], [2.854, 5.487, 21.813], [8.193, 5.334, 25.265], [9.924, 5.472, 21.836], [8.191, 4.079, 23.68], [6.324, 6.919, 20.147], [9.946, 7.921, 24.172], [1.2, 0.082, 25.276], [4.695, 8.222, 20.03], [4.595, 5.748, 20.097], [9.989, 6.955, 20.361], [8.202, 1.554, 23.882], [9.942, 6.483, 25.697], [9.754, 0.155, 21.4], [2.91, 2.93, 22.064], [2.944, 7.921, 24.173], [4.694, 6.804, 23.886], [2.093, 9.693, 12.106], [8.361, 2.101, 20.55], [2.945, 4.041, 25.647], [9.949, 1.234, 25.703], [9.969, 8.197, 22.064], [1.194, 5.335, 25.27], [2.78, 2.903, 13.884], [4.302, 5.617, 14.122], [2.924, 0.165, 21.849], [1.085, 5.517, 19.831], [11.304, 4.176, 18.98], [4.411, 7.267, 14.23], [8.205, 8.07, 20.143], [1.521, 3.956, 17.464], [7.821, 3.185, 16.683], [8.462, 6.017, 16.418], [7.027, 7.864, 14.8], [10.334, 7.225, 18.128], [1.475, 9.35, 17.137], [5.179, 2.398, 16.426], [4.183, 3.46, 13.382], [6.588, 5.46, 21.596], [6.736, 1.807, 16.677], [1.205, 8.199, 20.19], [1.328, 7.682, 17.305], [3.607, 5.118, 15.538], [7.14, 0.735, 15.452], [6.617, 0.174, 21.39], [10.91, 1.58, 16.65], [1.864, 2.36, 16.856], [8.595, 5.545, 19.796], [9.613, 8.461, 15.492], [2.694, 2.325, 15.314], [1.354, 3.034, 19.978], [2.767, 1.549, 18.054], [8.175, 7.761, 16.046], [10.04, 1.83, 19.97]]}, "run_times": ["melt and quench of 2 cells with the learned potential PET-MAD, 64 runs (175 atoms): 2,237 to 7,540 s each on 4 vCPUs (AMD EPYC, Intel Xeon).", "r²SCAN relaxation, 126 runs (175 atoms): 213 to 1,659 s each on 16 vCPUs (AMD EPYC, Intel Xeon).", "HSE06 single point, 3 runs (175 atoms): 982 to 1,616 s each on 16 vCPUs (AMD EPYC, Intel Xeon)."]}